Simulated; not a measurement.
{"formula": "Ta2Pd5Pt5", "space_group": "C2/m", "property": "Bader charges", "method": {"name": "r²SCAN, with Bader's analysis of the density", "program": "our DFT code", "known_error": "In our tests on over 100 crystals, our DFT code's and VASP's mean charges of an element differed by 0.01 e in the median, and by about 0.3 e at most, in perchlorates, where our DFT code's match a calculation with all the electrons."}, "notes": ["Sites are numbered by element in the order of the structure's list, and are given only where an element's atoms differ by 0.05 e or more.", "A Bader charge is not an oxidation state: in a salt it's usually smaller, and in an alloy it also counts how the atoms share the space.", "Our own script averages the atoms' charges, and gives any maximum of the density on a bond between two like atoms of a non-metal or metalloid to those atoms.", "Electrons between the atoms, as in an electride, count as an atom's unless the density has a maximum there.", "The values leave out spin–orbit coupling."], "structure": {"cell": {"a": 11.776, "b": 3.918, "c": 8.852, "beta": 115.78}, "sites": [["Ta", "4i", 0.0855, 0, 0.7548], ["Pd", "2a", 0, 0, 0], ["Pd", "4i", 0.1648, 0, 0.5017], ["Pd", "4i", 0.2553, 0, 0.254], ["Pt", "2d", 0, 0.5, 0.5], ["Pt", "4i", 0.3327, 0, 0.9979], ["Pt", "4i", 0.4247, 0, 0.7493]], "relaxed_in": "r²SCAN", "starting_structure": "a calculated one from the Alexandria database"}, "values": {"mean_charges_e": {"Ta": 1.81, "Pd": -0.16, "Pt": -0.56}, "charges_of_unlike_sites_e": {"Pd1": -0.11, "Pd2": -0.17, "Pd3": -0.18, "Pt1": -0.64, "Pt2": -0.56, "Pt3": -0.51}, "mean_basin_volumes_Å3": {"Ta": 11.9, "Pd": 14.9, "Pt": 17.1}}, "ground_state": {"method": "r²SCAN", "program": "our DFT code", "energy_above_hull_meV_per_atom": 0, "magnetic_order": "none"}, "run_times": {"this_property": ["Our DFT code, r²SCAN single point with Bader charges (12 atoms, 525 k-points): 24 s on 16 vCPUs (AMD EPYC)."]}}